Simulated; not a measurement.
{"material": "amorphous PScO₄ on GaN", "family": "amorphous insulators on GaN and silicon carbide", "design": {"channel": "GaN", "host": "P", "guest": "Sc", "share": 0.5, "nitrogen": 0}, "what": "one cell of amorphous PScO₄", "formula": "Sc18O72P18", "method": "Quenched from the melt with the learned potential PET-MAD, which also gave the vibrations, and relaxed with its cell in r²SCAN (our DFT code). The gap with vibrations is from one snapshot, so its difference from the gap at rest is noisy. A gap is at Γ. It passes over one filled level for every 20 anions, and up to as many empty ones that are spread over fewer than ten atoms. The optical permittivity is from r²SCAN in VASP.", "check_against_measurements": {"summary": "Barriers for holes were compared with 18 photoemission values from three groups, mostly of simple oxides on GaN. A change of insulator within one group's values was 0.63 eV off, against 1.03 eV for predicting no change, but among the metal oxides alone it was hardly better than predicting no change. Barriers for electrons failed the same check (1.6 eV off, no better than no change), and oxynitrides, the interface's own dipole and the other properties are unchecked.", "properties": {"barrier for holes": {"bar": "missed, with an error in a change of 0.63 eV, where 0.5 was allowed and predicting no change gives 1.03", "least_change_taken_as_resolved": "0.65 eV"}}, "failed": {"barrier for electrons": "an error in a change of 1.63 eV, against a bar of 0.50 and 1.60 for predicting no change"}}, "known_limit": "Against 12 measured cases on GaN and SiC, ten of this method's conduction edges were within about 0.8 eV, as often high as low. MgO's was about 3 eV too low, and that of an oxide of Al and Ti 1.5 eV too high. So a change in the barrier for electrons between insulators was no better than predicting none.", "caveats": ["By our own rule, a cell is partly crystallised if its cations' strongest Bragg peak is over half a perfect crystal's. Glassy ones have 0.15 to 0.4 of it, and some lie between.", "The hybrid's gaps of these glasses can miss those of real films by about 2 eV either way. Silica's is 9.9 eV against a measured 8.9 (Afanas'ev and Stesmans, 2000), and MgO's barriers on GaN are 2.3 eV for holes and 0.1 for electrons, against a measured 1.2 and 2.8 (Supardan and colleagues, 2019)."], "quench_ps": 13.8, "partly_crystallised": false, "density_g_cm3": 2.5, "optical_permittivity_zz": 2.616, "gap_ev": {"r2scan": 4.886, "hse06": 6.22, "dielectric_dependent_pbe0": 8.404, "dielectric_dependent_pbe0_with_vibrations": 8.216}, "cations": {"P": {"anions_around": 4.0, "median_bond_angstrom": 1.529}, "Sc": {"anions_around": 5.556, "median_bond_angstrom": 2.08}}, "largest_force_left_ev_angstrom": 0.052, "structure_from_learned_potential": {"lattice_angstrom": [[11.912, 0.0, 0.0], [0.0, 11.912, 0.0], [0.0, 0.0, 11.912]], "sites_fractional": [["Sc", 0.398, 0.9289, 0.9024], ["P", 0.2693, 0.8089, 0.5292], ["Sc", 0.7993, 0.4854, 0.2134], ["O", 0.8889, 0.0327, 0.5545], ["P", 0.7817, 0.8195, 0.0002], ["O", 0.3032, 0.3439, 0.3968], ["P", 0.6108, 0.7802, 0.8296], ["O", 0.4295, 0.1787, 0.4492], ["O", 0.1711, 0.4604, 0.8018], ["O", 0.9235, 0.7144, 0.4504], ["O", 0.1095, 0.3426, 0.5609], ["Sc", 0.6173, 0.5908, 0.0588], ["O", 0.5349, 0.9567, 0.4606], ["O", 0.3716, 0.4287, 0.7828], ["O", 0.95, 0.697, 0.6768], ["O", 0.8331, 0.2376, 0.3724], ["O", 0.2972, 0.9231, 0.4864], ["O", 0.7615, 0.4848, 0.033], ["P", 0.8191, 0.0018, 0.6556], ["Sc", 0.3582, 0.5069, 0.0849], ["P", 0.1801, 0.9783, 0.8464], ["P", 0.9051, 0.2347, 0.2648], ["O", 0.6387, 0.5258, 0.2139], ["O", 0.8034, 0.9183, 0.0745], ["Sc", 0.1712, 0.2163, 0.2235], ["O", 0.1027, 0.2084, 0.0688], ["O", 0.4677, 0.6574, 0.1349], ["P", 0.2811, 0.4624, 0.8683], ["Sc", 0.5645, 0.5045, 0.3614], ["O", 0.358, 0.3165, 0.5919], ["O", 0.2228, 0.869, 0.9032], ["O", 0.7261, 0.0232, 0.3987], ["O", 0.9327, 0.2328, 0.6019], ["O", 0.242, 0.1052, 0.3093], ["O", 0.3355, 0.5478, 0.5506], ["Sc", 0.9827, 0.8122, 0.7983], ["O", 0.8811, 0.5357, 0.868], ["Sc", 0.2369, 0.4366, 0.6324], ["O", 0.69, 0.0122, 0.6034], ["Sc", 0.2018, 0.6827, 0.269], ["Sc", 0.7908, 0.9845, 0.23], ["O", 0.5242, 0.8556, 0.1577], ["O", 0.0825, 0.6877, 0.8633], ["O", 0.5096, 0.8548, 0.8035], ["O", 0.7358, 0.3376, 0.5627], ["Sc", 0.3703, 0.0369, 0.3797], ["Sc", 0.7939, 0.1734, 0.5108], ["O", 0.6778, 0.743, 0.7295], ["O", 0.9663, 0.3949, 0.7134], ["O", 0.4913, 0.6083, 0.6795], ["O", 0.7345, 0.7184, 0.0604], ["Sc", 0.9136, 0.2275, 0.804], ["O", 0.3681, 0.8049, 0.0263], ["O", 0.5705, 0.6784, 0.899], ["O", 0.3134, 0.5868, 0.9019], ["O", 0.1116, 0.5565, 0.6192], ["O", 0.8656, 0.3337, 0.1931], ["O", 0.2153, 0.7319, 0.4389], ["O", 0.5074, 0.3717, 0.4464], ["O", 0.1817, 0.8037, 0.6228], ["O", 0.8173, 0.0923, 0.7452], ["P", 0.9233, 0.7314, 0.3188], ["O", 0.5149, 0.6242, 0.4688], ["O", 0.8599, 0.8375, 0.2893], ["P", 0.0637, 0.162, 0.9579], ["Sc", 0.7917, 0.7247, 0.6009], ["P", 0.5213, 0.9927, 0.1417], ["O", 0.7067, 0.8313, 0.497], ["O", 0.0278, 0.2508, 0.2981], ["O", 0.8222, 0.3336, 0.8937], ["O", 0.886, 0.1196, 0.2104], ["O", 0.6373, 0.0312, 0.1695], ["O", 0.2077, 0.524, 0.3374], ["P", 0.4338, 0.6266, 0.5683], ["Sc", 0.5194, 0.523, 0.8282], ["P", 0.784, 0.4447, 0.5142], ["O", 0.406, 0.4882, 0.2709], ["O", 0.4336, 0.0337, 0.2216], ["O", 0.2899, 0.0261, 0.8018], ["O", 0.8444, 0.8837, 0.6967], ["O", 0.0779, 0.9564, 0.7751], ["O", 0.0831, 0.2335, 0.8527], ["O", 0.9416, 0.1276, 0.947], ["O", 0.6845, 0.8565, 0.911], ["O", 0.0474, 0.7406, 0.2814], ["O", 0.92, 0.4258, 0.5069], ["P", 0.4071, 0.2992, 0.4777], ["P", 0.9883, 0.3481, 0.5953], ["P", 0.4194, 0.7753, 0.1414], ["Sc", 0.0196, 0.556, 0.7691], ["O", 0.3837, 0.7526, 0.5708], ["O", 0.4987, 0.4887, 0.9944], ["O", 0.143, 0.0513, 0.9508], ["O", 0.7418, 0.4642, 0.3928], ["O", 0.2281, 0.6255, 0.1111], ["O", 0.876, 0.625, 0.2636], ["P", 0.7884, 0.4566, 0.9068], ["P", 0.292, 0.4356, 0.3032], ["O", 0.7663, 0.5526, 0.58], ["O", 0.8841, 0.7955, 0.9285], ["P", 0.6577, 0.949, 0.4815], ["O", 0.3368, 0.7902, 0.2369], ["Sc", 0.0702, 0.6906, 0.5474], ["Sc", 0.2121, 0.7069, 0.9644], ["O", 0.257, 0.372, 0.1971], ["O", 0.6786, 0.4764, 0.8404], ["O", 0.2783, 0.398, 0.977], ["O", 0.4851, 0.0109, 0.0193]]}, "structure_after_r2scan": {"lattice_angstrom": [[11.721, 0.327, 0.08], [0.327, 12.187, 0.143], [0.08, 0.143, 11.723]], "sites_fractional": [["Sc", 0.3913, 0.9421, 0.8963], ["P", 0.2546, 0.8084, 0.5322], ["Sc", 0.8028, 0.4766, 0.2235], ["O", 0.8768, 0.0447, 0.5248], ["P", 0.8025, 0.8222, 0.9846], ["O", 0.3057, 0.3722, 0.4269], ["P", 0.6163, 0.795, 0.833], ["O", 0.4208, 0.1841, 0.4392], ["O", 0.2055, 0.4567, 0.7933], ["O", 0.9147, 0.706, 0.448], ["O", 0.1146, 0.3307, 0.5565], ["Sc", 0.6385, 0.6055, 0.0572], ["O", 0.5128, 0.9503, 0.4756], ["O", 0.4179, 0.4264, 0.7979], ["O", 0.957, 0.6881, 0.6723], ["O", 0.7892, 0.2274, 0.3842], ["O", 0.276, 0.923, 0.4963], ["O", 0.7799, 0.4848, 0.0453], ["P", 0.8166, 0.0002, 0.6295], ["Sc", 0.3809, 0.5238, 0.0828], ["P", 0.1692, 0.9864, 0.8391], ["P", 0.8772, 0.2184, 0.2846], ["O", 0.6409, 0.5301, 0.2161], ["O", 0.8265, 0.9111, 0.0652], ["Sc", 0.1439, 0.2058, 0.2444], ["O", 0.0814, 0.1884, 0.0849], ["O", 0.4755, 0.6685, 0.1366], ["P", 0.3131, 0.4653, 0.866], ["Sc", 0.5577, 0.5001, 0.3577], ["O", 0.3799, 0.3087, 0.6056], ["O", 0.2186, 0.8709, 0.8789], ["O", 0.6964, 0.9862, 0.373], ["O", 0.9369, 0.2355, 0.6142], ["O", 0.2294, 0.0973, 0.3221], ["O", 0.3378, 0.551, 0.5737], ["Sc", 0.0096, 0.8119, 0.7684], ["O", 0.9163, 0.5241, 0.8882], ["Sc", 0.2425, 0.4256, 0.6185], ["O", 0.6839, 0.9995, 0.5889], ["Sc", 0.204, 0.6902, 0.262], ["Sc", 0.7813, 0.9733, 0.2205], ["O", 0.5215, 0.8617, 0.1492], ["O", 0.1011, 0.6832, 0.8483], ["O", 0.5145, 0.8731, 0.8015], ["O", 0.7341, 0.3557, 0.5907], ["Sc", 0.365, 0.0355, 0.3925], ["Sc", 0.7859, 0.1961, 0.5435], ["O", 0.6881, 0.7532, 0.7351], ["O", 0.9779, 0.3945, 0.7175], ["O", 0.5092, 0.6185, 0.672], ["O", 0.764, 0.7171, 0.0415], ["Sc", 0.9086, 0.2246, 0.8066], ["O", 0.3683, 0.8119, 0.0165], ["O", 0.5721, 0.6979, 0.9044], ["O", 0.3354, 0.5912, 0.8882], ["O", 0.1111, 0.5408, 0.6071], ["O", 0.8516, 0.3197, 0.2074], ["O", 0.2144, 0.7345, 0.4364], ["O", 0.519, 0.3611, 0.4444], ["O", 0.1586, 0.7942, 0.6223], ["O", 0.8063, 0.0938, 0.7163], ["P", 0.9149, 0.7195, 0.3136], ["O", 0.4968, 0.6224, 0.4564], ["O", 0.8416, 0.8189, 0.2794], ["P", 0.0481, 0.1503, 0.9698], ["Sc", 0.7944, 0.7256, 0.6004], ["P", 0.5137, 0.997, 0.1374], ["O", 0.6871, 0.8157, 0.4987], ["O", 0.9977, 0.2242, 0.3318], ["O", 0.8245, 0.3397, 0.8953], ["O", 0.8652, 0.1103, 0.2244], ["O", 0.6351, 0.0277, 0.1387], ["O", 0.2043, 0.5339, 0.3337], ["P", 0.432, 0.6304, 0.5707], ["Sc", 0.5391, 0.5412, 0.8279], ["P", 0.7826, 0.4529, 0.527], ["O", 0.3964, 0.4691, 0.258], ["O", 0.4409, 0.0349, 0.2357], ["O", 0.2767, 0.0421, 0.8015], ["O", 0.8608, 0.8863, 0.6678], ["O", 0.0692, 0.976, 0.7627], ["O", 0.0735, 0.2254, 0.8665], ["O", 0.9247, 0.1236, 0.9508], ["O", 0.6908, 0.8668, 0.9115], ["O", 0.0415, 0.7327, 0.2791], ["O", 0.9185, 0.4199, 0.5088], ["P", 0.4163, 0.2982, 0.4828], ["P", 0.9941, 0.346, 0.5996], ["P", 0.4194, 0.7843, 0.1353], ["Sc", 0.0365, 0.5526, 0.7691], ["O", 0.3716, 0.7521, 0.5787], ["O", 0.5242, 0.5057, 0.9975], ["O", 0.1278, 0.0383, 0.9568], ["O", 0.7354, 0.4666, 0.4051], ["O", 0.2391, 0.6369, 0.1031], ["O", 0.8797, 0.6113, 0.265], ["P", 0.8101, 0.4629, 0.9172], ["P", 0.2799, 0.4323, 0.3083], ["O", 0.7705, 0.5599, 0.5883], ["O", 0.8998, 0.8058, 0.8989], ["P", 0.6401, 0.9333, 0.4758], ["O", 0.3317, 0.8007, 0.2303], ["Sc", 0.068, 0.6747, 0.5324], ["Sc", 0.2261, 0.7112, 0.9489], ["O", 0.2274, 0.3523, 0.2322], ["O", 0.7066, 0.5112, 0.8499], ["O", 0.3001, 0.4154, 0.9849], ["O", 0.4567, 0.0215, 0.0218]]}, "run_times": ["r²SCAN and HSE06 on the channel's crystal in our DFT code (4 atoms): 11 s on 16 vCPUs (Intel Xeon).", "melt, quench and vibrations of the glass with PET-MAD, 6 runs (108 atoms): 1,776 to 3,409 s each on 4 vCPUs (AMD EPYC).", "r²SCAN relaxation of the glass in our DFT code, 6 runs (108 atoms): 344 to 529 s each on 16 vCPUs (AMD EPYC, Intel Xeon).", "levels of the glass in our DFT code, once with HSE06 and twice with dielectric-dependent PBE0, 6 runs (108 atoms): 253 to 721 s each on 16 vCPUs (AMD EPYC, Intel Xeon).", "melt and quench of the insulator on the channel with PET-MAD, 10 runs (291 atoms): 1,222 to 1,994 s each on 16 vCPUs (AMD EPYC).", "r²SCAN relaxation of the stack in our DFT code, 10 runs (381 atoms): 354 to 1,267 s each on 16 vCPUs (AMD EPYC, Intel Xeon)."]}